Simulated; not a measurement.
{"formula": "K2NiP2", "space_group": "Cmcm", "property": "elastic stiffness", "method": {"name": "r²SCAN, from the stresses under strains of about 1% with the atoms relaxed, at 0 K", "program": "dft", "known_error": "In our tests of r²SCAN on semiconductors and insulators without moments, the bulk modulus was typically 6% from the measured one (167 crystals), and the shear modulus 4%, mostly too high (57)."}, "notes": ["The constants are the independent ones, in Voigt's notation, with x along a and y in the plane of a and b.", "The first three moduli are a polycrystal's, as Hill's means of Reuss's and Voigt's bounds, and they give the sound speeds and the Debye temperature. The hydrostatic bulk modulus is a single crystal's, in the limit of zero pressure. The minimum conductivity is Cahill's estimate of what vibrations alone would carry in the same solid fully disordered, at high temperature, and isn't the crystal's.", "An elastically stable crystal can still have unstable vibrations."], "values": {"bulk_modulus_GPa": 27.2, "shear_modulus_GPa": 15.8, "young_modulus_GPa": 39.6, "poisson_ratio": 0.26, "elastically_stable": true, "elastic_constants_GPa": {"C11": 52.9, "C12": 15.6, "C13": 7.7, "C22": 35.3, "C23": 26.7, "C33": 59.5, "C44": 23.9, "C55": 12.1, "C66": 17.6}, "density_g_per_cm3": 2.71, "hydrostatic_bulk_modulus_GPa": 26.8, "bulk_modulus_bounds_GPa": [26.8, 27.5], "shear_modulus_bounds_GPa": [14.3, 17.2], "universal_anisotropy_index": 1.1, "bulk_over_shear_modulus": 1.72, "young_moduli_along_x_y_z_GPa": [45.6, 20.5, 38.9], "linear_compressibilities_along_x_y_z_per_TPa": [12.8, 17.0, 7.53], "longitudinal_sound_speed_km_per_s": 4.22, "transverse_sound_speed_km_per_s": 2.41, "mean_sound_speed_km_per_s": 2.68, "debye_temperature_K": 275, "minimum_lattice_thermal_conductivity_W_per_m_K": 0.6}, "structure": {"cell": {"a": 6.407, "b": 13.724, "c": 5.55}, "sites": [["K", "4c", 0, 0.2125, 0.25], ["K", "4c", 0, 0.5843, 0.25], ["Ni", "4a", 0, 0, 0], ["P", "8g", 0.1698, 0.8998, 0.25]], "relaxed_in": "r²SCAN", "starting_structure": "a measured one from the Crystallography Open Database"}, "ground_state": {"method": "r²SCAN", "program": "dft", "energy_above_hull_meV_per_atom": 0, "magnetic_order": "none"}, "notes_on_the_results": {"notes": ["The remaining notes are on the crystal's structure and ground state.", "At its size, the gap in r²SCAN is typically 20 to 40% too narrow, by our tests, and can be under half the real one."]}, "run_times": {"this_property": ["r²SCAN relaxation in a fixed cell for the elastic constants, 7 runs (10 atoms, 216 k-points): from 8 s (1 step) to 29 s (4 steps) on 16 vCPUs (AMD EPYC), summing to 2.0 min."]}}